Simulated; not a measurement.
{"formula": "MgAg2ZnGa2", "space_group": "P2_1/m", "property": "optical response and colour of a metal", "method": {"name": "r²SCAN", "program": "dft", "known_error": "In our tests on 21 metals, its reflectance near 633 nm missed the measured one by 4 percentage points in the median, but by 19 to 28 in copper, TiN and AuAl₂, and in an earlier test by 38 in VN."}, "notes": ["The spectrum is that of independent particles, without local fields or spin–orbit coupling. The free electrons' damping isn't calculated, but taken as 0.1 eV. The transitions between bands are smeared by 0.1 eV, and their lifetimes, which would smooth peaks and dips, are left out.", "A reflectance is a flat surface's at normal incidence, and the colour is that of its mirror reflection in daylight. They and ε are means over polarisations. The film is free-standing and has that mean ε, and the sunlight is AM1.5G. The sphere is far smaller than the wavelength, and a value for a range is a mean over photon energy.", "r²SCAN puts the filled d bands of Ag too high, so any transitions from them begin too low, in a true metal by some tenths of an eV.", "The lowest plasmon is taken as the first energy at which ε₁ rises through zero with an ε₂ under 2, or under 5 if that zero is sharp. The strongest peak of energy loss can lie far higher. Over 8 eV ε₁ often grazes zero, so the plasmon can be many eV wide, and another zero could have counted. Its energy hasn't been tested against measurement."], "structure": {"cell": {"a": 6.597, "b": 5.169, "c": 6.925, "beta": 112.02}, "sites": [["Mg", "2e", 0.1657, 0.25, 0.3408], ["Ag", "2e", 0.6904, 0.25, 0.4485], ["Ag", "2e", 0.9386, 0.25, 0.8917], ["Zn", "2e", 0.5146, 0.25, 0.7237], ["Ga", "4f", 0.2805, 0.5037, 0.8821]], "relaxed_in": "r²SCAN", "starting_structure": "a calculated one from the Alexandria database"}, "values": {"unscreened_plasma_energy_of_free_electrons_eV": 4.6, "least_unscreened_plasma_energy_over_polarisations_eV": 4.17, "polarisation_of_plasmon_and_onset": "in the direction in which the crystal conducts best", "lowest_plasmon_eV": 11.31, "interband_onset_eV": null, "reflectance_percent": {"450 nm": 72, "550 nm": 71, "633 nm": 69, "650 nm": 70}, "permittivity_at_633_nm": {"ε1": -14, "ε2": 29}, "interband_ε2": {"0.5 eV": 86, "0.75 eV": 70, "1 eV": 50, "1.25 eV": 41, "1.5 eV": 42, "2 eV": 28, "3 eV": 12, "5 eV": 3.2}, "plasmonic_quality_−ε1/ε2_at_633_nm": 0.48, "colour_CIELAB": {"L*": 87, "a*": -1, "b*": -1, "C*": 2}, "sunlight_absorbed_by_an_opaque_piece_percent": 30, "daylight_through_a_10_nm_film_percent": 14, "width_of_hyperbolic_range_eV": 0.0, "absorption_of_a_small_sphere_in_water_um2_per_um3": {"400 to 700 nm": 9.8, "700 to 1350 nm": 3.1}, "mean_interband_ε2_from_800_to_2500_nm": 55}, "ground_state": {"method": "r²SCAN", "program": "dft", "energy_above_hull_meV_per_atom": 83, "magnetic_order": "none"}, "notes_on_the_results": {"notes": ["The free electrons' plasma energy is 4.60 eV (4.9 along b, 4.7 at 13° from a and 4.2 at 35° from c). The plasmon is given for light polarised in the direction in which the crystal conducts best. With the transitions between bands, the lowest plasmon lies at 11.31 eV, where that polarisation's ε₁ rises through zero and ε₂, with the free electrons' part, is 0.92.", "For light polarised in the direction in which the crystal conducts best, the ε₂ of the transitions between bands is already over 1 at 0.3 eV, the lowest energy that is looked at, so no onset is given. A clear window, in which it stays under 1 just above the plasmon, is looked for only where the plasmon lies under 5 eV.", "At 633 nm, by axis, ε is −27 + 24i along b, −15 + 36i at 27° from a and −0.06 + 27i at 49° from c. Depending on the polarisation, the reflectance runs from 58 to 79%, a contrast of 21 points.", "The absorption of a small sphere of it in water has no strong, clear peak between 0.5 and 5 eV, but rises to 157 μm² per μm³ by 5 eV. The sphere's plasmon needs ε₁ near −3.5 and a small ε₂.", "From 0.89 eV to 1.71 eV, ε₁ is negative for one polarisation and positive for another, and that is the widest of several such stretches. But to count as hyperbolic it has to be larger in size than ε₂ in both, and no such range is 0.05 eV wide. Within that stretch it comes nearest at 1.40 eV, where ε is −25 + 50i along b and 10 + 34i at 10° from c."]}, "run_times": {"this_property": ["r²SCAN single point with independent-particle optics (12 atoms, 294 k-points, 147-point k-mesh for the optics, 153 bands, k·p interpolation between the k-points): 41 s on 16 vCPUs (AMD EPYC)."]}}